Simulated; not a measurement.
{"formula": "KHF2", "space_group": "I4/mcm", "property": "surface energy and band edges", "of": {"face": "(1 1 2)", "termination": "F, with K2H2F2 at 0.74 Å beneath it as cut"}, "method": {"name": "r²SCAN on a slab, with HSE06 for the band edges that are marked so", "program": "dft", "known_error": "In our tests on ten faces, ionisation energies were on average 0.4 eV off in HSE06 and 0.8 in r²SCAN, and up to 1.1 and 1.7 too low (MgO), and seven faces' affinities 0.3 and 0.4 eV off on average, and up to 0.9 and 1.2; the surface energy is untested."}, "notes": ["The band edges are the crystal's own, and leave out the face's states in the gap.", "The cut breaks 19.4 K–F (2.74 Å) bonds per nm², for the two new faces together.", "The slab is bare and stoichiometric. A learned potential (PET-OMat) chose its cut and starting positions, from which r²SCAN relaxed it, with its middle held. A reconstruction may have been missed.", "The remaining notes are on the crystal's structure and ground state.", "The gap of a halide in r²SCAN is typically 25 to 35% too narrow, by our tests."], "caution": "Some of these results are doubtful; see the notes after them.", "values": {"surface_energy_J_per_m2": 0.25, "ionisation_energy_eV": 8.01, "electron_affinity_eV": 0.01, "ionisation_energy_hse06_eV": 9.12, "electron_affinity_hse06_eV": -0.27, "filled_surface_states_above_valence_top_eV": 0.21, "tensile_surface_stress_averaged_over_directions_N_per_m": 0.1, "outer_atoms_move_out_from_slab_middle_A": {"F": -0.17}}, "structure": {"cell": {"a": 5.615, "c": 6.731}, "sites": [["K", "4a", 0, 0, 0.25], ["H", "4d", 0, 0.5, 0], ["F", "8h", 0.1434, 0.6434, 0]], "relaxed_in": "r²SCAN", "starting_structure": "a measured one from the Crystallography Open Database", "slab": {"atoms": 48, "thickness_A": 15.4, "surface_cell": {"a": 5.2, "b": 7.94, "gamma": 90.0}}}, "ground_state": {"method": "r²SCAN", "program": "dft", "energy_above_hull_meV_per_atom": 0, "magnetic_order": "none"}, "notes_on_the_results": {"notes": ["The gap is wider than any in our tests, so the band edges may be off by more than in those."]}, "run_times": {"this_property": ["The learned potential PET-OMat, first guess at the structure, which DFT may not use (8 atoms): 7 s on 4 vCPUs (AMD EPYC).", "The learned potential PET-OMat, screening and relaxations of candidate slabs, 3 runs (at most 128 atoms): from 64 s (1 face) to 6.5 min (13 faces) on 16 vCPUs, summing to 8.7 min.", "r²SCAN relaxation in a fixed cell, 8 runs (cell with vacuum): from 7 s (32 atoms, 12 k-points, 5 steps) to 65 s (80 atoms, 6 k-points, 4 steps) on 16 vCPUs, summing to 3.4 min.", "r²SCAN single point, 11 runs: from 6 s (8 atoms, 120 k-points) to 50 s (48 atoms, 6 k-points, cell with vacuum) on 4 vCPUs (Intel Xeon), summing to 5.0 min.", "r²SCAN single point, 4 runs (12 k-points, cell with vacuum): from 14 s (48 atoms) to 29 s (80 atoms) on 16 vCPUs, summing to 84 s.", "r²SCAN single point with band energies, 4 runs (12 k-points, cell with vacuum): from 24 s (48 atoms, bands at 22 k-points) to 88 s (80 atoms, bands at 22 k-points) on 16 vCPUs (Intel Xeon), summing to 3.4 min.", "r²SCAN single point with band energies (8 atoms, 75 k-points, bands at 1 k-point): 5 s on 4 vCPUs (Intel Xeon).", "HSE06 single point with band energies (8 atoms, 75 k-points, bands at 1 k-point): 5 s on 16 vCPUs (AMD EPYC).", "HSE06 single point with band energies (8 atoms, 75 k-points, bands at 2 k-points): 10 s on 16 vCPUs (AMD EPYC).", "HSE06 single point, 4 runs (6 k-points, cell with vacuum): from 32 s (32 atoms) to 92 s (48 atoms) on 16 vCPUs (Intel Xeon), summing to 3.6 min.", "Together these used 5.8 vCPU-hours.", "These runs were for 4 cuts of its faces together."]}}